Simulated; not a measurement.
{"formula": "Yb(OH)2Cl", "space_group": "Pnma", "property": "a calculation that gave no result", "of": {"calculation": "harmonic phonons", "settings": {"functional": "r2SCAN"}}, "method": {"name": "harmonic phonons, for the crystal as relaxed in r²SCAN+rVV10", "program": "dft"}, "notes": ["The remaining notes are on the crystal's structure and ground state.", "r²SCAN binds trivalent Yb too weakly, by about 0.6 eV for each Yb atom beyond its usual error, and divalent YbCl₂ by 0.4, in our tests against measurement. It also puts Yb's filled 4f levels too high, which narrows the gap of a compound of divalent Yb or closes it.", "Beside the open 4f shell of trivalent Ce, Eu or Yb, the gap in r²SCAN+rVV10 usually opens at the 4f levels, and was 4 to 8 times too narrow in our tests on five oxides.", "r²SCAN+rVV10 can choose the wrong magnetic order, or give one to a crystal that really has none."], "caution": "The crystal's structure or ground state is in some doubt; see the notes after the results.", "structure": {"cell": {"a": 12.559, "b": 3.53, "c": 6.111}, "sites": [["Yb", "4c", 0.0546, 0.25, 0.2485], ["O", "4c", 0.0453, 0.25, 0.6322], ["O", "4c", 0.4185, 0.25, 0.4986], ["H", "4c", 0.1165, 0.25, 0.6937], ["H", "4c", 0.3453, 0.25, 0.4484], ["Cl", "4c", 0.2869, 0.25, 0.8946]], "relaxed_in": "r²SCAN+rVV10", "starting_structure": "a measured one from the Crystallography Open Database"}, "ground_state": {"method": "r²SCAN+rVV10", "program": "dft", "energy_above_hull_meV_per_atom": 0, "magnetic_order": "antiferromagnetic", "kind_of_order_is_decided_in_this_method": false}, "notes_on_the_results": {"notes": ["It was stopped before it finished.", "The remaining notes are on the crystal's structure and ground state.", "The magnetic order is undecided, since the lowest states are too close to rank with confidence.", "The gap depends on the order: in r²SCAN+rVV10 and on the same k-points, another state, with a net moment of 0.5 μB per formula unit, has a gap that is 0.07 eV narrower."]}, "run_times": {"this_calculation": ["r²SCAN+rVV10 single point, with its SCF unconverged, 113 runs (spin-polarised): from 9.2 min (24 atoms, 192 k-points) to 2.4 h (48 atoms, 96 k-points) on 16 vCPUs, summing to 119 h.", "r²SCAN+rVV10 single point, 34 runs (spin-polarised): from 3.7 min to 84 min (both of those: 24 atoms, 192 k-points) on 16 vCPUs, summing to 25 h.", "r²SCAN+rVV10 single point, 19 runs (48 atoms, 96 k-points, spin-polarised): 24 to 93 min each on 32 vCPUs, summing to 14 h.", "PBEsol+U single point, 4 runs (24 atoms, spin-polarised): from 36 s (24 k-points, light settings) to 1.8 min (36 k-points) on 4 vCPUs (Intel Xeon), summing to 3.8 min.", "PBEsol+U search for the lowest filling of the orbitals, 2 runs (24 atoms, 8 k-points, spin-polarised, light settings): 27 s to 1.8 min each on 4 vCPUs (Intel Xeon).", "PBEsol+U relaxation, 2 runs (24 atoms, spin-polarised): 84 s (36 k-points, 11 steps) and 2.9 min (162 k-points, 2 steps) on 16 vCPUs.", "PBEsol+U single point with band energies, 2 runs (24 atoms, 162 k-points, spin-polarised): 56 s (bands at 18 k-points) and 84 s (bands at 71 k-points) on 16 vCPUs (Intel Xeon).", "PBEsol+U DFPT permittivity and Born charges with their ground state (24 atoms, 80 k-points, 320-point k-mesh for the field's response in a reduced basis, spin-polarised): 8.9 min on 16 vCPUs (Intel Xeon).", "Together these used 2764 vCPU-hours."]}}